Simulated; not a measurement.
{"formula": "Sr4LaTi5O15", "space_group": "C2/m", "property": "orbital make-up of the electronic states", "method": {"name": "r²SCAN+U (U = 1.4 eV on Ti), with Löwdin's projections of the states", "program": "our DFT code", "known_error": "In our tests on eleven compounds of Cr to Ni, VASP's U, which acts on other orbitals than our DFT code's, gave the d states 1 to 9 points more of the valence edge, in one made the lowest empty state another band's, and moved the d states' centre up by up to 0.4 eV and the anion's p down by up to 0.6 in the five where those were compared, while another choice of orbitals often changes a share by 10 to 60% of itself."}, "notes": ["Our DFT code projects the states on free atoms' orbitals, made orthogonal by Löwdin's method, and our own script averages over energy, so counts and shares are approximate.", "A shell's centre is the mean energy of the middle 80% of its filled states, over all its element's atoms, and its marks are the means around their 10% and 90% points. Its count includes its share of the bonds, so a formally empty shell has one too.", "What a shell has below the lowest energy that is counted, as in the 2s bands of N, O and F, is left out, so its count can be short.", "Energies are from the Fermi level, and states are counted down to −12 eV. A shell may have gaps between its marks, so its centre is a mean and needn't be a level. Weight in a distant band can pull a mark far out, and the centre too.", "The U lowers the filled states of the shell that it acts on and raises the empty ones, so these figures depend on its size.", "Densities of states are of both spins, and are converged to about 5%, except beside narrow peaks and in dips. Those at the Fermi level are averaged over about 0.1 eV, so beside a steep edge they take in its tail.", "The rest of the states lies in shells that aren't named, such as most elements' outer s, or in no orbital, as between the atoms. Most metals' empty p shells aren't projected on, so their neighbours' counts and shares take in part of that weight.", "The empty d shell of Sr is projected on for the shares, and not for the counts.", "The d shells of Sr and La are wide enough to take in part of the neighbours' states, so their weight in the filled states and at the Fermi level can be too high.", "The f shell of La is empty in the free atom, so its count is mixed in from other states, and its weight in the filled states and at the Fermi level depends much on the projection.", "The remaining notes are on the crystal's structure and ground state.", "r²SCAN+U can choose the wrong magnetic order, or give one to a crystal that really has none."], "caution": "The crystal's structure or ground state is in some doubt; see the notes after the results.", "values": {"filled_shells": {"La 5d": {"electrons_per_atom": 1.1, "centre_eV": -5.76, "lower_mark_eV": -7.1, "upper_mark_eV": -4.0}, "La 4f": {"electrons_per_atom": 0.2, "centre_eV": -4.6, "lower_mark_eV": -6.5, "upper_mark_eV": -2.7}, "Ti 3d": {"electrons_per_atom": 2.0, "centre_eV": -6.03, "lower_mark_eV": -7.2, "upper_mark_eV": -2.3}, "O 2p": {"electrons_per_atom": 5.0, "centre_eV": -5.23, "lower_mark_eV": -7.0, "upper_mark_eV": -3.6}}, "states_at_the_fermi_level_per_eV_per_atom": 0.15, "mean_states_per_eV_per_atom_in_ranges_from_the_fermi_level": {"−1.5 to 0 eV": 0.027, "−0.3 to 0 eV": 0.11, "0 to 0.3 eV": 0.24, "0 to 1.5 eV": 0.5}, "shares_at_the_fermi_level_percent": {"Ti 3d": 90, "O 2p": 5, "Sr 4d": 2, "La 4f": 1, "La 5d": 1, "the rest": 1}, "states_at_the_fermi_level_per_eV_per_atom_of_its_element": {"Sr 4d": 0.02, "La 5d": 0.033, "La 4f": 0.045, "Ti 3d": 0.67, "O 2p": 0.013}}, "structure": {"cell": {"a": 16.623, "b": 5.541, "c": 6.785, "beta": 105.8}, "sites": [["Sr", "4i", 0.2002, 0, 0.8], ["Sr", "4i", 0.3995, 0, 0.5994], ["La", "2a", 0, 0, 0], ["Ti", "2c", 0, 0, 0.5], ["Ti", "4i", 0.2006, 0, 0.302], ["Ti", "4i", 0.3992, 0, 0.0995], ["O", "2b", 0, 0.5, 0], ["O", "4f", 0.25, 0.25, 0.5], ["O", "4i", 0.0988, 0, 0.3972], ["O", "4i", 0.2992, 0, 0.1959], ["O", "8j", 0.049, 0.2471, 0.7044], ["O", "8j", 0.1466, 0.2465, 0.0997]], "relaxed_in": "r²SCAN+U (U = 1.4 eV on Ti)", "starting_structure": "a calculated one from the Materials Project"}, "ground_state": {"method": "r²SCAN+U", "program": "our DFT code", "energy_above_hull_meV_per_atom": 2, "magnetic_order": "ferromagnetic", "kind_of_order_is_decided_in_this_method": false}, "notes_on_the_results": {"notes": ["Within 1.5 eV of the Fermi level the density of states, per eV and atom and averaged over about 0.1 eV, is highest (1.01) at +1.40 eV. Unaveraged, it is under 0.002, as in a gap or a very light band, from about −2.99 to −0.44 eV.", "The remaining notes are on the crystal's structure and ground state.", "The magnetic order is undecided, since the lowest states are too close to rank with confidence.", "The electrons with a U may settle in several states, and this is the lowest that a search found in this cell.", "The ground state's Fermi level lies about 0.4 eV above a gap of about 2.5 eV, with 1 electron between them for every 25 atoms. A functional without exact exchange, or a high symmetry, can spread out a carrier that the real crystal traps.", "The crystal comes out as a metal with its U, which suits insulators: a U favours moments, and an order of charges or orbitals that would open a gap can be missed."]}, "run_times": {"this_property": ["Our DFT code, r²SCAN+U single point with density of states, 2 runs (25 atoms, 294 k-points, 1,690-point k-mesh for the density of states, spin-polarised): 5.0 to 6.0 min each on 16 vCPUs (AMD EPYC).", "Of these, the runs added for the analysis of the shells (methods run: r²SCAN+U) used 97 vCPU-minutes.", "Of these, the runs added for the analysis of the Fermi level (methods run: r²SCAN+U) used 79 vCPU-minutes.", "A calculation may also rest on runs that weren't added for it."]}}